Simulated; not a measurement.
{"formula": "NiIrSe6", "space_group": "P-1", "property": "a calculation that gave no result", "of": {"calculation": "magnetocrystalline anisotropy", "settings": {"functional": "r2SCAN", "self-consistent": false}}, "method": {"name": "magnetocrystalline anisotropy, for the crystal as relaxed in r²SCAN", "program": "dft"}, "notes": ["The remaining notes are on the crystal's structure and ground state.", "r²SCAN can choose the wrong magnetic order, or give one to a crystal that really has none."], "caution": "The crystal's structure or ground state is in some doubt; see the notes after the results.", "structure": {"cell": {"a": 5.804, "b": 5.827, "c": 5.994, "alpha": 100.96, "beta": 111.43, "gamma": 91.23}, "sites": [["Ni", "1a", 0, 0, 0], ["Ir", "1e", 0.5, 0.5, 0], ["Se", "2i", 0.064, 0.3397, 0.8804], ["Se", "2i", 0.3201, 0.8608, 0.8783], ["Se", "2i", 0.4401, 0.3436, 0.5656]], "relaxed_in": "r²SCAN", "starting_structure": "a calculated one from the Alexandria database"}, "ground_state": {"method": "r²SCAN", "program": "dft", "energy_above_hull_meV_per_atom": 65, "magnetic_order": "antiferromagnetic"}, "notes_on_the_results": {"notes": ["The anisotropy is not settled, since second variation couldn't be solved, and self-consistent runs alone aren't made for an order of so low a symmetry. The finest k-mesh has 48 points, with a smearing of 0.05 eV.", "The remaining notes are on the crystal's structure and ground state.", "The ground state's band edges weren't searched for again with spin–orbit coupling, so its gap with that may be too wide.", "In r²SCAN, a gap as narrow as this crystal's is often half the real one, or less."]}, "run_times": {"this_calculation": ["r²SCAN single point with force-theorem magnetic anisotropy, stopped by an error (16 atoms, 48 k-points, spin-polarised): 86 s on 16 vCPUs (AMD EPYC).", "r²SCAN single point (16 atoms, 48 k-points, spin-polarised): 16 s on 16 vCPUs (AMD EPYC).", "pymatgen, Ewald sums of magnetic dipoles: 1 s on 4 vCPUs (Intel Xeon).", "Together these used 27 vCPU-minutes."]}}